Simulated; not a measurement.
{"formula": "Ca3MnI8", "space_group": "R-3m", "property": "altermagnetism and spin splitting", "method": {"name": "r²SCAN+U+rVV10 (U = 1.7 eV on Mn)", "program": "dft", "known_error": "Its classing of a given order agreed with a second analysis for all 137 antiferromagnets in our tests, so it is as sure as the calculated order and structure."}, "notes": ["The values leave out spin–orbit coupling.", "The remaining notes are on the crystal's structure and ground state.", "In our tests on five chlorides and bromides, the gap in r²SCAN with a U was up to 1.5 eV too narrow.", "With spin–orbit coupling a gap in r²SCAN+U+rVV10 is usually too narrow, so it needn't be nearer the real one than the gap without.", "r²SCAN+U+rVV10 can choose the wrong magnetic order, or give one to a crystal that really has none."], "caution": "The crystal's structure or ground state is in some doubt; see the notes after the results.", "structure": {"cell": {"a": 8.782, "c": 20.956}, "sites": [["Ca", "9d", 0.5, 0, 0.5], ["Mn", "3b", 0, 0, 0.5], ["I", "6c", 0, 0, 0.252], ["I", "18h", 0.1581, 0.8419, 0.5824]], "relaxed_in": "r²SCAN+U+rVV10 (U = 1.7 eV on Mn)", "starting_structure": "a calculated one from the Alexandria database"}, "values": {"is_altermagnet": false, "largest_spin_moment_within_a_sphere_μB": 4.66}, "ground_state": {"method": "r²SCAN+U+rVV10", "program": "dft", "energy_above_hull_meV_per_atom": 12, "magnetic_order": "antiferromagnetic"}, "notes_on_the_results": {"notes": ["In the calculated order, spins are opposed in 2/3 of the Mn–Mn pairs at 8.63 Å and in 2/3 at 8.78 Å. The real crystal's pattern can be another.", "It isn't an altermagnet, since a translation takes one spin's atoms to the other's, which makes the two spins' bands the same at every k-point. None of the orders that were searched is one.", "The remaining notes are on the crystal's structure and ground state.", "The crystal's relaxation began in space group C2/m with 12 atoms in the primitive cell, and ended within 0.03 Å of the higher symmetry of space group R-3m.", "The spins lie 8.6 Å or more apart and hardly couple, so they would be paramagnetic at all but the lowest temperatures.", "The ground state's band edges weren't searched for again with spin–orbit coupling, so its gap with that may be too wide."]}}